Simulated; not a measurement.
{"formula": "Ti2NiPd", "space_group": "Pm", "property": "electric field gradients and quadrupole couplings", "method": {"name": "r²SCAN", "program": "our DFT code", "known_error": "In our tests on 74 crystals, none a known magnet or with a U, 83 quadrupole couplings lay typically 10% from the measured ones, but small ones can be far off, and in four salts with nearly degenerate d orbitals Fe's Mössbauer splittings were mostly 1.6 to 3 times too large."}, "notes": ["The gradients are for atoms at rest. Vzz is the tensor's principal value of largest size. A coupling is the size of eQVzz/h, for the isotope's tabulated quadrupole moment Q (Stone, IAEA, INDC(NDS)-0833, 2021). A site's number counts its element's sites in the structure's order.", "The gradient at Pd is what is left of large parts that cancel. In our repeats of gradients over 0.3 × 10²¹ V/m² that passed our other checks, our DFT code's and VASP's sizes differed by over a quarter at 3 of 36 sites of Pd and 12 of 55 of Pt.", "The gradient at Ni is less sure than the known error says. In our repeats of gradients over 0.3 × 10²¹ V/m² that passed our other checks, our DFT code's and VASP's sizes differed by over a quarter at 17 of 48 sites of Ni and 12 of 44 of Ir, against 4% of all others.", "The gradients are those of the magnetic state, whose order, uneven filling of the orbitals or slight distortion can give a site a gradient or an asymmetry that the structure's symmetry forbids. Where it makes a site's atoms differ, the largest is given. An NQR line leaves out the hyperfine field of that order, which would split it."], "caution": "Some of these results are doubtful; see the notes after them.", "values": {"sites": {"Ti1": {"Vzz_1e21_V_per_m2": 1.25, "asymmetry": 0.82, "Vzz_axis": "at 88° to its shortest bond (to Ni)", "isotope": "49Ti", "quadrupole_coupling_size_MHz": 7.48, "highest_NQR_line_MHz": 1.49}, "Ti2": {"Vzz_1e21_V_per_m2": 1.07, "asymmetry": 0.32, "Vzz_axis": "at 58° to its shortest bond (to Ni)", "isotope": "49Ti", "quadrupole_coupling_size_MHz": 6.4, "highest_NQR_line_MHz": 1.36}, "Ni": {"Vzz_1e21_V_per_m2": -0.71, "asymmetry": 0.34, "isotope": "61Ni", "quadrupole_coupling_size_MHz": 2.79, "highest_NQR_line_MHz": 1.42}, "Pd": {"Vzz_1e21_V_per_m2": -0.9, "asymmetry": 0.67, "isotope": "105Pd", "quadrupole_coupling_size_MHz": 14.4, "highest_NQR_line_MHz": 4.02}}}, "structure": {"cell": {"a": 2.773, "b": 4.378, "c": 4.798, "beta": 96.01}, "sites": [["Ti", "1a", 0, 0, 0], ["Ti", "1b", 0.1598, 0.5, 0.6018], ["Ni", "1a", 0.6036, 0, 0.4871], ["Pd", "1b", 0.5588, 0.5, 0.1324]], "relaxed_in": "r²SCAN", "starting_structure": "a calculated one from the Open Quantum Materials Database"}, "ground_state": {"method": "r²SCAN", "program": "our DFT code", "energy_above_hull_meV_per_atom": 62, "magnetic_order": "antiferromagnetic", "kind_of_order_is_decided_in_this_method": false}, "notes_on_the_results": {"notes": ["At Ni and Pd, a coarser mesh of k-points may change the gradient by up to a quarter, or by 0.04 × 10²¹ V/m² where it is small.", "Where the asymmetry is near 1, Vzz's sign and axis say little.", "The remaining notes are on the crystal's structure and ground state.", "The magnetic order is undecided, since the lowest states are too close to rank with confidence. DFT often gives a metal weak moments that the real one lacks, so this one's may not be real."]}, "run_times": {"this_property": ["Our DFT code, r²SCAN single point with electric field gradients, 2 runs (8 atoms, spin-polarised): 1.8 min (3,588 k-points) and 3.2 min (1,620 k-points) on 16 vCPUs."]}}